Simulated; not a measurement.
{"material": "amorphous SiO₂/largely crystalline HfO₂ with an oxide layer of 75% Nb and 25% Mo", "family": "dipole layers between amorphous silica and largely crystalline hafnia", "design": {"dopant": "Mo", "codopant": "Nb", "share": 75}, "added_cations_1e14_per_cm2": {"Mo": 1.81, "Nb": 5.44}, "method": "Learned potentials made this structure. NEP89 quenched the two films, and PET-MAD relaxed them, and then, with every mass set to 25 u, melted the middle of the stack at 5000 K, held it at 3200 K for 4.5 ps, cooled it to 1400 K in 9 ps and then to 100 K, and relaxed it. r²SCAN at 500 eV (PAW, Γ point, dipole correction) then relaxed it for up to 12 steps, towards 0.12 eV/Å. Atoms tagged 0 stayed where the potentials put them, and those tagged 2 moved as one body. The undoped stacks' and crystalline oxides' values were calculated beforehand in the DFT code, with the same PAW files. A threshold shift is the vacuum step of a blank, which is the same stack with a layer of HfO₂, less this stack's.", "check_against_measurements": "This method missed its check: for six elements, differences between mean shifts were 0.32 V off, where 0.25 was allowed and predicting no change gives 0.44. That supports a large change's direction, and not its size. The other quantities are unchecked. No measured shift was compared for Mo. No measured shift was compared for Nb.", "limits": "There is no silicon channel, gate metal or fixed charge, and the layer was put at the interface by hand. The potentials have no explicit long-range electrostatics. PET-MAD's energies favour large dipoles more than r²SCAN's do, so it probably exaggerates differences between layers. The slab's free faces can set its gap. The melt's height is fixed by an assumed volume for each oxide, which the added thickness mostly repeats.", "note": "This is one small glass. Its step scatters from glass to glass by 0.6 to 1.2 V, depending on the layer, so only the mean of many is a prediction. A state's shares are as the DFT code divides it among the atoms, and another division would give other shares.", "zero_of_the_shifts": "The blank only adds HfO₂ to HfO₂, which should shift nothing, yet its vacuum step lies 0.26 ± 0.05 V from that of the stack with no layer, for an unknown cause. So the zero of these shifts is unsure by about that much, and those from the blank were mostly more negative than the measured ones. This layer's mean shift is negative from the blank and positive from the stack with no layer, so the calculation doesn't show which way it moves a threshold.", "threshold_shift_of_all_cells_V": {"mean": -0.178, "standard_error": 0.065, "cells": 124, "mean_from_the_stack_with_no_layer": 0.084}, "r2SCAN": {"vacuum_step_hafnia_less_silica_eV": -1.893, "slab_gap_eV": 2.819, "highest_filled_state_shares": {"O": 0.94, "Si": 0.0, "Hf": 0.02, "Mo": 0.0, "Nb": 0.04}, "lowest_empty_state_shares": {"O": 0.35, "Si": 0.03, "Hf": 0.0, "Mo": 0.61, "Nb": 0.0}, "threshold_shift_V": 0.268, "largest_force_left_eV_per_angstrom": 0.073, "dopants": {"Mo": {"effective_coordination_number": 4.2, "oxygen_bond_angstrom": 1.811, "share_of_its_oxygens_on_Si": 0.4, "share_of_its_oxygens_on_Hf": 0.2}, "Nb": {"effective_coordination_number": 4.82, "oxygen_bond_angstrom": 1.921, "share_of_its_oxygens_on_Si": 0.16, "share_of_its_oxygens_on_Hf": 0.6}}, "Si_O_Si_bridges": 43, "oxygens_on_one_Si": 10, "O_O_bonds": 0}, "structure_from_the_learned_potentials": {"cell_angstrom": [10.5, 10.5, 30.0], "elements": "O Si O O O O O O O O O O O Si Si Si O O Si Si O O O O Si Si O Si Si O Si O Si O O O O Si O Si Si O O O Si O O O O O Si O O O O O O O Si O Si O Si O O Si Si Si Si O O O O Hf O O O Hf O O O Hf O O Hf O O Hf Hf O O Hf O O O O Hf O O O O Hf Hf O Hf O Hf Hf O Hf O O O Hf O O Hf O O Hf O O O Hf Hf O Hf O O O O Hf Hf O O Hf O O O O O Hf O O O O O O O Mo O O O O O O O Nb Nb O Nb O O Nb Mo O O Nb O O O O Nb", "tags": "10011000111011110011001000001110011011000111110101101001111000011100110012112122211122112221111112212122222121121222112122112111221221122111222111111111111111111111111111111", "positions_angstrom": [[6.295, 9.729, 12.935], [8.002, 7.991, 6.049], [7.133, 3.147, 7.42], [7.823, 6.605, 9.517], [3.253, 5.631, 10.861], [8.863, 3.274, 5.512], [6.727, 7.056, 5.662], [1.797, 2.548, 8.499], [0.31, 7.276, 11.907], [3.053, 3.04, 11.532], [1.946, 5.327, 12.938], [3.029, 1.208, 6.585], [10.09, 9.902, 12.139], [4.778, 9.763, 12.413], [9.711, 3.606, 11.609], [7.49, 5.259, 15.154], [7.755, 9.486, 5.387], [6.931, 1.698, 5.163], [3.102, 4.599, 12.078], [2.98, 1.397, 11.597], [6.109, 5.636, 7.795], [7.339, 0.576, 7.523], [0.188, 3.561, 10.286], [2.779, 5.827, 8.4], [5.842, 5.8, 6.208], [6.678, 1.872, 8.29], [9.803, 2.257, 7.967], [6.895, 0.259, 5.964], [3.688, 9.583, 9.698], [4.37, 4.634, 13.125], [0.497, 6.04, 12.978], [10.271, 7.116, 8.18], [10.006, 3.238, 6.649], [3.024, 0.521, 10.176], [6.149, 2.916, 12.226], [5.298, 10.439, 5.967], [5.064, 6.951, 9.62], [6.819, 3.377, 10.825], [10.113, 4.796, 7.095], [2.876, 5.554, 6.801], [8.895, 7.682, 8.838], [6.929, 2.071, 9.857], [8.27, 3.968, 11.036], [3.975, 8.702, 13.4], [9.693, 8.428, 11.605], [9.71, 2.107, 12.253], [8.03, 8.326, 7.633], [6.027, 4.619, 10.162], [1.516, 6.285, 6.216], [1.587, 1.019, 12.291], [0.1, 0.859, 11.709], [4.183, 9.732, 8.132], [4.157, 0.76, 12.516], [0.881, 2.665, 6.0], [4.234, 6.1, 6.077], [9.39, 8.625, 10.029], [5.86, 8.5, 15.276], [2.825, 8.177, 9.735], [3.455, 6.657, 9.642], [3.01, 3.944, 6.607], [10.464, 6.344, 6.756], [6.355, 4.455, 5.392], [4.367, 0.51, 7.17], [10.024, 4.809, 12.609], [0.152, 0.976, 10.072], [6.33, 5.985, 9.327], [2.219, 2.569, 6.919], [7.271, 3.165, 5.807], [0.357, 2.336, 9.219], [4.82, 9.352, 10.848], [9.401, 7.14, 5.75], [5.075, 1.674, 8.073], [7.462, 4.815, 20.992], [9.219, 10.184, 24.409], [0.473, 4.774, 20.967], [7.449, 9.996, 21.146], [5.719, 8.721, 23.016], [9.266, 5.866, 20.684], [2.219, 0.944, 22.829], [2.22, 3.469, 23.018], [7.47, 0.978, 24.785], [7.443, 3.358, 19.565], [2.323, 9.501, 19.067], [2.051, 4.602, 19.104], [7.468, 7.602, 23.306], [3.967, 6.228, 24.777], [9.406, 8.362, 16.625], [5.703, 0.742, 20.716], [2.22, 10.186, 24.411], [3.97, 9.036, 24.837], [9.217, 0.938, 22.826], [4.204, 8.586, 19.386], [8.986, 7.299, 19.244], [0.426, 10.024, 20.662], [8.908, 9.733, 19.171], [8.388, 0.805, 16.903], [0.357, 3.236, 19.419], [3.969, 0.978, 24.781], [2.219, 8.719, 23.018], [5.697, 2.067, 19.188], [5.72, 6.195, 22.824], [2.224, 5.94, 20.693], [3.969, 2.353, 23.31], [9.219, 3.464, 23.021], [5.719, 4.938, 24.406], [7.466, 3.788, 24.836], [3.968, 7.604, 23.308], [10.093, 6.521, 16.294], [7.468, 9.036, 24.833], [4.0, 3.306, 19.436], [4.025, 2.086, 21.166], [0.47, 3.785, 24.836], [7.402, 2.089, 21.181], [5.72, 10.187, 24.409], [9.221, 8.715, 23.018], [0.466, 6.226, 24.786], [9.211, 0.667, 20.725], [3.999, 7.364, 21.16], [9.222, 6.188, 22.825], [2.197, 0.603, 20.7], [2.213, 6.192, 22.827], [3.97, 3.788, 24.836], [9.178, 4.496, 19.162], [0.171, 8.574, 19.118], [0.469, 7.599, 23.311], [2.918, 1.296, 16.661], [5.685, 5.899, 20.683], [3.543, 6.627, 15.915], [0.47, 9.035, 24.837], [7.468, 6.229, 24.777], [3.996, 10.064, 20.832], [2.219, 4.936, 24.409], [7.468, 2.351, 23.311], [0.603, 7.338, 20.854], [3.935, 4.756, 20.895], [0.47, 2.35, 23.31], [5.719, 3.47, 23.015], [8.552, 5.246, 16.356], [7.628, 4.038, 14.038], [0.444, 2.012, 21.148], [5.722, 0.944, 22.829], [9.219, 4.936, 24.409], [0.467, 0.976, 24.781], [1.184, 5.048, 16.406], [2.289, 9.259, 15.434], [5.932, 9.769, 19.203], [5.888, 4.926, 15.385], [3.464, 4.01, 17.2], [0.465, 10.074, 17.64], [9.529, 10.286, 16.202], [1.66, 3.009, 14.577], [0.966, 7.093, 17.794], [5.202, 2.313, 14.761], [8.326, 8.012, 12.36], [9.096, 2.029, 19.302], [7.461, 7.346, 21.231], [7.644, 6.74, 14.521], [7.395, 8.55, 13.928], [2.612, 5.751, 17.395], [0.232, 0.709, 15.397], [2.316, 10.136, 17.066], [0.162, 6.644, 14.435], [3.208, 6.795, 18.919], [7.438, 8.615, 19.761], [5.733, 3.657, 13.927], [5.738, 4.524, 19.145], [2.29, 1.999, 19.291], [4.028, 8.314, 15.3], [5.937, 7.331, 19.235], [4.004, 9.07, 17.227], [0.447, 2.784, 17.425], [8.535, 9.753, 14.62], [1.895, 2.979, 16.276]]}, "structure_after_r2SCAN": {"cell_angstrom": [10.5, 10.5, 30.0], "elements": "O Si O O O O O O O O O O O Si Si Si O O Si Si O O O O Si Si O Si Si O Si O Si O O O O Si O Si Si O O O Si O O O O O Si O O O O O O O Si O Si O Si O O Si Si Si Si O O O O Hf O O O Hf O O O Hf O O Hf O O Hf Hf O O Hf O O O O Hf O O O O Hf Hf O Hf O Hf Hf O Hf O O O Hf O O Hf O O Hf O O O Hf Hf O Hf O O O O Hf Hf O O Hf O O O O O Hf O O O O O O O Mo O O O O O O O Nb Nb O Nb O O Nb Mo O O Nb O O O O Nb", "tags": "10011000111011110011001000001110011011000111110101101001111000011100110012112122211122112221111112212122222121121222112122112111221221122111222111111111111111111111111111111", "positions_angstrom": [[6.425, 9.773, 12.918], [8.002, 7.991, 6.049], [7.133, 3.147, 7.42], [7.836, 6.607, 9.521], [3.309, 5.604, 10.842], [8.863, 3.274, 5.512], [6.727, 7.056, 5.662], [1.797, 2.548, 8.499], [0.355, 7.213, 11.846], [3.16, 3.033, 11.557], [2.046, 5.337, 12.936], [3.029, 1.208, 6.585], [10.232, 9.847, 12.122], [4.898, 9.765, 12.402], [9.765, 3.561, 11.626], [7.643, 5.301, 15.117], [7.755, 9.486, 5.387], [6.931, 1.698, 5.163], [3.196, 4.596, 12.082], [3.054, 1.392, 11.617], [6.109, 5.636, 7.795], [7.339, 0.576, 7.523], [0.233, 3.517, 10.305], [2.779, 5.827, 8.4], [5.842, 5.8, 6.208], [6.678, 1.872, 8.29], [9.803, 2.257, 7.967], [6.895, 0.259, 5.964], [3.734, 9.578, 9.711], [4.478, 4.685, 13.113], [0.581, 6.01, 12.945], [10.271, 7.116, 8.18], [10.006, 3.238, 6.649], [3.076, 0.512, 10.204], [6.235, 2.914, 12.242], [5.298, 10.439, 5.967], [5.084, 6.953, 9.613], [6.881, 3.382, 10.831], [10.113, 4.796, 7.095], [2.876, 5.554, 6.801], [8.895, 7.682, 8.838], [6.95, 2.084, 9.853], [8.338, 3.956, 11.043], [4.152, 8.665, 13.387], [9.767, 8.399, 11.575], [9.742, 2.05, 12.25], [8.03, 8.326, 7.633], [6.082, 4.625, 10.181], [1.516, 6.285, 6.216], [1.644, 1.056, 12.299], [0.173, 0.83, 11.696], [4.183, 9.732, 8.132], [4.221, 0.735, 12.537], [0.881, 2.665, 6.0], [4.234, 6.1, 6.077], [9.409, 8.633, 10.017], [6.033, 8.582, 15.281], [2.864, 8.175, 9.772], [3.478, 6.649, 9.638], [3.01, 3.944, 6.607], [10.464, 6.344, 6.756], [6.355, 4.455, 5.392], [4.367, 0.51, 7.17], [10.136, 4.744, 12.63], [0.201, 0.946, 10.062], [6.347, 5.983, 9.324], [2.219, 2.569, 6.919], [7.271, 3.165, 5.807], [0.368, 2.314, 9.213], [4.905, 9.365, 10.832], [9.401, 7.14, 5.75], [5.075, 1.674, 8.073], [7.676, 4.783, 20.951], [9.438, 10.142, 24.371], [0.69, 4.74, 20.94], [7.655, 9.954, 21.127], [5.938, 8.679, 22.978], [9.483, 5.833, 20.648], [2.438, 0.902, 22.791], [2.439, 3.427, 22.98], [7.689, 0.936, 24.747], [7.658, 3.337, 19.525], [2.531, 9.505, 19.032], [2.24, 4.596, 19.06], [7.687, 7.56, 23.268], [4.186, 6.187, 24.739], [9.628, 8.37, 16.576], [5.91, 0.716, 20.675], [2.439, 10.144, 24.373], [4.189, 8.994, 24.799], [9.436, 0.896, 22.788], [4.402, 8.573, 19.347], [9.187, 7.274, 19.213], [0.638, 9.993, 20.634], [9.11, 9.707, 19.15], [8.676, 0.804, 16.854], [0.568, 3.215, 19.379], [4.188, 0.936, 24.743], [2.438, 8.677, 22.98], [5.906, 2.041, 19.149], [5.939, 6.153, 22.786], [2.435, 5.915, 20.655], [4.188, 2.312, 23.272], [9.438, 3.422, 22.983], [5.938, 4.896, 24.368], [7.685, 3.746, 24.798], [4.187, 7.563, 23.27], [10.269, 6.497, 16.267], [7.687, 8.994, 24.795], [4.218, 3.28, 19.381], [4.238, 2.054, 21.119], [0.69, 3.743, 24.798], [7.615, 2.05, 21.137], [5.939, 10.145, 24.371], [9.44, 8.673, 22.98], [0.686, 6.184, 24.748], [9.425, 0.635, 20.688], [4.216, 7.329, 21.117], [9.442, 6.146, 22.787], [2.407, 0.581, 20.656], [2.432, 6.151, 22.789], [4.189, 3.746, 24.798], [9.396, 4.483, 19.124], [0.373, 8.545, 19.101], [0.688, 7.557, 23.273], [3.138, 1.276, 16.627], [5.89, 5.87, 20.64], [3.762, 6.595, 15.915], [0.689, 8.993, 24.799], [7.688, 6.187, 24.739], [4.207, 10.034, 20.799], [2.438, 4.895, 24.371], [7.687, 2.309, 23.273], [0.81, 7.303, 20.836], [4.134, 4.723, 20.843], [0.689, 2.308, 23.272], [5.938, 3.428, 22.977], [8.725, 5.236, 16.308], [7.744, 4.142, 13.952], [0.666, 1.974, 21.109], [5.941, 0.902, 22.791], [9.438, 4.894, 24.372], [0.686, 0.934, 24.743], [1.379, 5.047, 16.35], [2.463, 9.19, 15.411], [6.142, 9.751, 19.171], [6.06, 4.944, 15.398], [3.658, 3.975, 17.177], [0.658, 10.03, 17.64], [9.78, 10.266, 16.128], [1.918, 3.04, 14.547], [1.145, 7.062, 17.779], [5.336, 2.354, 14.765], [8.402, 8.005, 12.348], [9.316, 2.006, 19.279], [7.67, 7.31, 21.195], [7.792, 6.821, 14.576], [7.543, 8.61, 13.923], [2.796, 5.721, 17.365], [0.59, 0.686, 15.458], [2.484, 10.128, 17.013], [0.267, 6.644, 14.397], [3.394, 6.792, 18.878], [7.64, 8.588, 19.742], [5.836, 3.705, 13.919], [5.949, 4.506, 19.109], [2.5, 1.979, 19.244], [4.217, 8.291, 15.293], [6.147, 7.309, 19.204], [4.178, 9.076, 17.195], [0.631, 2.795, 17.392], [8.765, 9.795, 14.561], [2.096, 2.946, 16.248]]}, "run_times": ["melt and quench of 2 cells with the learned potential PET-MAD, 64 runs (173 atoms): 2,499 to 8,274 s each on 4 vCPUs (AMD EPYC, Intel Xeon).", "r²SCAN relaxation, 127 runs (173 atoms): 129 to 1,338 s each on 16 vCPUs (AMD EPYC, Intel Xeon).", "HSE06 single point, 4 runs (173 atoms): 445 to 1,099 s each on 16 vCPUs (AMD EPYC, Intel Xeon)."]}